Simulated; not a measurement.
{"formula": "MgSe", "space_group": "R3m", "property": "second-order optical susceptibility", "method": {"name": "r²SCAN perturbation theory to third order, for the electrons at low frequency with the ions held, on the structure from r²SCAN+rVV10", "program": "The DFT code, with our own scripts for the figures over directions", "known_error": "In our tests on 17 crystals with gaps over 1.5 eV in r²SCAN, a main entry was typically 15% from the one measured with infrared light and at worst 3 times it, in NaNO₂, and small entries were far rougher."}, "notes": ["The response has local fields but no excitons, and keeps r²SCAN's own gap, which is about 3.4 eV on its k-mesh, though a mesh can miss the band edges.", "d is half of χ⁽²⁾, in Voigt's notation with x along a and z along c. Symmetry, and Kleinman's at low frequency, gives the entries that aren't listed, and all change sign in the inverted crystal.", "A powder's d is Kurtz and Perry's root mean square over orientations, which ignores phase matching. The largest d is a size, without its sign.", "Miller's ratio is the powder's d over the cube of the mean linear susceptibility.", "The remaining notes are on the crystal's structure and ground state.", "The gap in r²SCAN+rVV10 is typically 20 to 30% too narrow, by our tests."], "values": {"powder_d_pm_per_V": 1.81, "largest_d_with_pump_and_harmonic_polarised_alike_pm_per_V": 2.35, "light_polarised_for_that_d": "at θ = 65° from z and φ = 30° from x", "d_pm_per_V": {"d33": 2.3, "d31": -1.72, "d22": 0.98}, "refractive_indices_for_light_polarised": {"across c": 2.054, "along c": 2.07}, "miller_ratio_pm_per_V": 0.053}, "measured": ["Measured on MgSe (phase not stated): refractive index 2.48 (at 589 nm).", "Measured on MgSe (phase not stated): refractive index 2.44 (at 589 nm).", "Measured on MgSe (rock salt, Fm-3m): refractive index 2.44 (at 589 nm).", "Measured on MgSe (phase not stated): refractive index 2.42 (at 589 nm)."], "structure": {"cell": {"a": 4.202, "c": 30.66}, "sites": [["Mg", "3a", 0, 0, 0], ["Mg", "3a", 0, 0, 0.2218], ["Mg", "3a", 0, 0, 0.4443], ["Se", "3a", 0, 0, 0.0838], ["Se", "3a", 0, 0, 0.3058], ["Se", "3a", 0, 0, 0.5281]], "relaxed_in": "r²SCAN+rVV10", "starting_structure": "a calculated one from the Alexandria database"}, "ground_state": {"method": "r²SCAN+rVV10", "program": "dft", "energy_above_hull_meV_per_atom": 20, "magnetic_order": "none"}, "notes_on_the_results": {"notes": ["The remaining notes are on the crystal's structure and ground state.", "The crystal lies 20 meV per atom above another structure of this formula, a measured one (COD 9008673) in space group Fm-3m."]}, "run_times": {"this_property": ["r²SCAN DFPT Raman tensors and χ⁽²⁾ with their ground state (6 atoms, 4×4×4 k-mesh, 7×7×7 k-mesh for the density and further k-points of its own for the field's response): 44 s on 16 vCPUs (AMD EPYC)."]}}